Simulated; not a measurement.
{"formula": "C18H18N8NiO2", "space_group": "P-1", "property": "Bader charges", "method": {"name": "r²SCAN+rVV10, with Bader's analysis of the density", "program": "our DFT code", "known_error": "In our tests on over 100 crystals, our DFT code's and VASP's mean charges of an element differed by 0.01 e in the median, and by about 0.3 e at most, in perchlorates, where our DFT code's match a calculation with all the electrons."}, "notes": ["Sites are numbered by element in the order of the structure's list, and are given only where an element's atoms differ by 0.05 e or more.", "A Bader charge is not an oxidation state: in a salt it's usually smaller, and in an alloy it also counts how the atoms share the space.", "Our own script averages the atoms' charges, and gives any maximum of the density on a bond between two like atoms of a non-metal or metalloid to those atoms.", "The remaining notes are on the crystal's structure and ground state.", "Without a U, the gap in r²SCAN+rVV10 of a compound with moments on an open d shell can be several times too narrow.", "r²SCAN+rVV10 can choose the wrong magnetic order, or give one to a crystal that really has none."], "caution": "The crystal's structure or ground state is in some doubt; see the notes after the results.", "values": {"mean_charges_e": {"Ni": 1.33, "C": 0.56, "O": -1.19, "N": -1.41, "H": 0.13}, "charges_of_unlike_sites_e": {"C1": 0.02, "C2": 1.77, "C3": 0.51, "C4": 0.52, "C5": 1.76, "C6": -0.02, "C7": -0.03, "C8": 0.51, "C9": -0.02, "N1": -1.4, "N2": -1.53, "N3": -1.32, "N4": -1.4, "H1": 0.08, "H2": 0.03, "H3": 0.01, "H4": 0.04, "H5": 0.08, "H6": 0.07, "H7": 0.65, "H8": 0.08, "H9": 0.11}, "mean_basin_volumes_Å3": {"Ni": 8.8, "C": 9.0, "O": 13.2, "N": 17.7, "H": 5.9}}, "structure": {"cell": {"a": 7.985, "b": 8.918, "c": 8.279, "alpha": 105.8, "beta": 105.05, "gamma": 116.96}, "sites": [["Ni", "1a", 0, 0, 0], ["C", "2i", 0.0915, 0.3723, 0.3148], ["C", "2i", 0.1036, 0.9134, 0.3378], ["C", "2i", 0.1125, 0.7157, 0.8555], ["C", "2i", 0.2746, 0.4181, 0.2718], ["C", "2i", 0.3287, 0.923, 0.5841], ["C", "2i", 0.3944, 0.5035, 0.8132], ["C", "2i", 0.3833, 0.3568, 0.6864], ["C", "2i", 0.4265, 0.3162, 0.1059], ["C", "2i", 0.4497, 0.6033, 0.3565], ["O", "2i", 0.1913, 0.9065, 0.9693], ["N", "2i", 0.0375, 0.9649, 0.2381], ["N", "2i", 0.1507, 0.8392, 0.4398], ["N", "2i", 0.2643, 0.2765, 0.1472], ["N", "2i", 0.4811, 0.9803, 0.7152], ["H", "2i", 0.0665, 0.2743, 0.3759], ["H", "2i", 0.1266, 0.5018, 0.4187], ["H", "2i", 0.0892, 0.6362, 0.9376], ["H", "2i", 0.2283, 0.7145, 0.8088], ["H", "2i", 0.2466, 0.2138, 0.6231], ["H", "2i", 0.2686, 0.4782, 0.8527], ["H", "2i", 0.3089, 0.9528, 0.0898], ["H", "2i", 0.4539, 0.7142, 0.4567], ["H", "2i", 0.4076, 0.1978, 0.0015]], "relaxed_in": "r²SCAN+rVV10", "starting_structure": "a measured one from the Crystallography Open Database"}, "ground_state": {"method": "r²SCAN+rVV10", "program": "our DFT code", "energy_above_hull_meV_per_atom": 233, "magnetic_order": "ferromagnetic", "kind_of_order_is_decided_in_this_method": false}, "notes_on_the_results": {"notes": ["The remaining notes are on the crystal's structure and ground state.", "Its volume ends 8% smaller and its cell's c ends 7% shorter than in the measured structure from which it began. The calculation leaves out thermal and zero-point expansion.", "The magnetic order is undecided, since the lowest states are too close to rank with confidence. The spins lie 8.0 Å or more apart and hardly couple, so they would be paramagnetic at all but the lowest temperatures."]}, "run_times": {"this_property": ["Our DFT code, r²SCAN+rVV10 single point with Bader charges (47 atoms, 120 k-points, spin-polarised): 2.5 min on 16 vCPUs (Intel Xeon)."]}}